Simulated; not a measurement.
{"formula": "Cr3NiRh6", "space_group": "P2_1/m", "property": "Bader charges", "method": {"name": "r²SCAN, with Bader's analysis of the density", "program": "our DFT code", "known_error": "In our tests on over 100 crystals, our DFT code's and VASP's mean charges of an element differed by 0.01 e in the median, and by about 0.3 e at most, in perchlorates, where our DFT code's match a calculation with all the electrons."}, "notes": ["Sites are numbered by element in the order of the structure's list, and are given only where an element's atoms differ by 0.05 e or more.", "A Bader charge is not an oxidation state: in a salt it's usually smaller, and in an alloy it also counts how the atoms share the space.", "Our own script averages the atoms' charges, and gives any maximum of the density on a bond between two like atoms of a non-metal or metalloid to those atoms.", "Electrons between the atoms, as in an electride, count as an atom's unless the density has a maximum there.", "The remaining notes are on the crystal's structure and ground state.", "r²SCAN puts the magnetic metals Cr, Fe and Co too low in energy beside many of their compounds, so one that has been made can seem unstable, most of all where that element is among its competing phases.", "r²SCAN can give a metal moments that are too large, or that the real one lacks, and can choose the wrong order."], "values": {"mean_charges_e": {"Cr": 0.9, "Ni": 0.07, "Rh": -0.46}, "charges_of_unlike_sites_e": {"Cr1": 0.85, "Cr2": 0.94, "Cr3": 0.9, "Rh1": -0.46, "Rh2": -0.47, "Rh3": -0.5, "Rh4": -0.33, "Rh5": -0.38, "Rh6": -0.64}, "mean_basin_volumes_Å3": {"Cr": 9.9, "Ni": 10.8, "Rh": 15.3}}, "structure": {"cell": {"a": 7.099, "b": 4.264, "c": 9.297, "beta": 110.07}, "sites": [["Cr", "2e", 0.0998, 0.25, 0.2315], ["Cr", "2e", 0.2958, 0.25, 0.0286], ["Cr", "2e", 0.6872, 0.25, 0.6281], ["Ni", "2e", 0.9014, 0.25, 0.4345], ["Rh", "2e", 0.0864, 0.25, 0.7216], ["Rh", "2e", 0.2865, 0.25, 0.5295], ["Rh", "2e", 0.5014, 0.25, 0.3324], ["Rh", "2e", 0.5001, 0.25, 0.8355], ["Rh", "2e", 0.7073, 0.25, 0.1379], ["Rh", "2e", 0.8973, 0.25, 0.9318]], "relaxed_in": "r²SCAN", "starting_structure": "a calculated one from the Alexandria database"}, "ground_state": {"method": "r²SCAN", "program": "our DFT code", "energy_above_hull_meV_per_atom": 37, "magnetic_order": "antiferromagnetic"}, "run_times": {"this_property": ["Our DFT code, r²SCAN single point with Bader charges (40 atoms, 192 k-points, spin-polarised): 8.3 min on 16 vCPUs (Intel Xeon)."]}}